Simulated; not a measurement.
{"film": "amorphous In–Ga–Zn oxide (In:Ga:Zn = 1:1:2)", "defect": "one added H", "method": "Plane-wave PAW DFT in VASP 6.6.1, with the potentials In_d, Ga_d_GW, Zn, O and H, at 450 eV, in a periodic amorphous cell of about 72 metal atoms, made self-consistent at the one k-point (¼, ¼, ¼). Each run begins with a rough one in PBEsol, which in a charged cell gives a BRMIX warning, as it starts from neutral atoms. Every run is a single point at a structure that r²SCAN relaxed in our DFT code, in a cell that a learned potential had quenched. A defect's structure is a minimum from a search about one site. It needn't be the lowest there, nor its charge the stable one. The cell has one defect for about 100 O, and a uniform background cancels any charge. Its O are matched to the perfect film's by the least movement, which also names any vacant site, and a distance from the defect is from the nearest of that site and its H. r²SCAN and LAK are meta-GGAs, and HSE06 is a screened hybrid. A shift is a core electron's binding energy, as XPS sees it, less its element's mean in the perfect cell. An initial-state shift has no hole, and is that of the depth of r²SCAN's 1s level, for the metals too. A shift with the hole comes from the cost in total energy of taking an electron from one atom's O 1s, In 3d, Ga 2p or Zn 2p shell and out of the cell, while the valence electrons relax, without spin, and the atoms and the other core electrons are held. That cost less the 1s level's depth is set against its mean over eight O, or two atoms of that metal, drawn at random from the perfect cell, and the difference is added to the initial-state shift. A defect's cell is aligned with the perfect one on the levels of the half of the atoms that lie furthest from the defect. The atoms described are any hydroxyl's O, the nearest metal to any H on metal and, where electrons are trapped, the nearby metal or pair of metals whose spheres gain most s electrons in r²SCAN. Beside an H, those must also match the metals that hold the electrons in our DFT code. If that leaves no O or no metal, the most changed one is added, which is that within 4 Å whose 1s level the defect moves most, up or down. In, Ga and Zn count as bonded to O within 2.65, 2.35 and 2.5 Å, and to H within 2.45, 2.2 and 2.25, and H to O within 1.3.", "film's_making": "The film is modelled by 8 cubic, periodic and stoichiometric cells of 162 atoms, with no surface and no hydrogen of their own. A learned potential cooled each from a melt, at 30 K/ps from 1,900 to 700 K, at no pressure. Most compositions were cooled more slowly, but those like this one then tend to crystallise. r²SCAN relaxed the cells to zero pressure, though a cube keeps a shear stress of about 1 GPa, and aged them: it put a vacancy (neutral, and +2) or a proton at each O, or a hydride beside each metal atom, relaxed, undid that and relaxed again, and kept any form that was over 0.04 eV lower with no O–O or metal–metal bond. A wider search can still find lower ones. A sputtered or ALD film isn't made so, and its structure may differ.", "known_errors": "An initial-state shift can have the wrong sign beside a defect: in our first 450 or so defects, r²SCAN's hole added 0.4 to 1.0 eV at a hydroxyl, and took 0.3 to 1.0 eV from a metal with trapped electrons, 0.2 ± 0.1 from a hydride's metal and 0.1 ± 0.2 from an O beside a vacancy. Beside a charged defect that was alone, with no free carriers, the shifts would be roughly 0.2 eV higher for each positive charge and lower for each negative one, which can be 100% of them, and that isn't added. The few drawn atoms leave the zero of the shifts with a hole unsure by about 0.04 eV, or 8% of a shift of 0.5 eV. In five defects' cells, a cutoff of 600 eV or four k-points moved r²SCAN's shifts by at most 0.01 eV, or 2% of their mean size. Between gases, such shifts were within about 5% of those of PySCF with all electrons, though each metal had only two or three gases. No larger cell was tried, and no second code has repeated a film.", "lab_check": "Against hydroxyls' measured O 1s shifts in eight crystalline hydroxides and oxyhydroxides, r²SCAN's were 14% (0.16 eV) off on average, mostly too small, which passes our bar of 25%. LAK's and HSE06's were 12% off. In amorphous InGaZnO₄, ZnGa₂O₄ and ZnAl₂O₄, seven separations of O 1s from a metal's line, less the same in that metal's own oxide, were 92% (0.23 eV) off in r²SCAN, which misses that bar, though the sources themselves scatter by 0.1 to 0.3 eV. The shifts of metal–metal bonds in GaSe and InSe had the right sign and were 33% too small, but are too few for a test. No shift at a vacancy or a hydride was checked.", "series": "XPS shifts: added H atoms in amorphous In–Ga–Zn oxide (In:Ga:Zn = 1:1:2)", "cell": {"name": "cell 7, site 139", "atoms_with_no_defect": "In18 Ga18 Zn36 O90", "side_Å": 12.91, "film's_density_g/cm³": 5.67}, "charge": "−1", "hydrogen_is": "a hydroxyl", "atoms_within_4_Å_of_the_defect_or_described_below,_by_their_numbers_in_this_cell,_xyz_in_Å": "H 162: 0.00 0.00 0.00; O 117: -0.20 0.97 0.00; O 136: 0.01 -1.97 -0.29; Zn 63: -1.49 1.06 -1.55; Zn 65: -0.88 1.30 1.88; Zn 56: 1.43 1.99 -0.55; O 157: 1.76 0.50 -1.85; Zn 64: 1.33 -2.21 1.10; In 17: 0.55 -1.49 -2.48; O 114: -2.08 -1.55 1.62; O 139: 0.86 0.79 2.83; O 76: -1.05 -0.19 -2.89; O 94: 2.82 -0.87 0.98; Ga 23: -1.41 -2.86 0.55; Zn 54: 2.67 0.80 2.07; In 15: 3.34 -0.72 -1.09; O 123: -3.27 1.30 -0.79; In 10: -3.41 0.40 1.20; O 113: 2.57 2.53 1.00; O 110: 0.65 -2.21 2.95; O 92: 2.39 -2.37 -2.02; Ga 34: 0.48 -0.64 3.91; O 149: -1.71 2.96 -2.07", "about_this_form": ["In r²SCAN this form's highest filled level lies over the conduction edge or within 0.3 eV of it, so in a larger cell the band may take its electrons.", "Its H is bonded as at charge +1, and metals nearby trap the two further electrons. Except in Ga-rich films with no In, such forms nearly always lie over their site's form at +1 in HSE06, even with the Fermi level at the conduction edge.", "The film doesn't go back once this defect is undone, so its changes include a lasting rearrangement."], "atoms": [{"line": "O 1s of atom 117", "is": "a hydroxyl's O", "neighbours_(and_how_many_O_each_metal_has)": "Zn at 2.01 Å (4 O), Zn at 2.02 Å (4 O), Zn at 2.03 Å (3 O); H at 0.987 Å", "from_the_defect_Å": 0.99, "in_the_perfect_film": "Zn at 1.90 Å (4 O), Zn at 1.91 Å (4 O), Zn at 1.94 Å (4 O), In at 2.58 Å (6 O)", "moved_from_there_Å": 1.13, "initial-state_shift_in_r²SCAN_eV": 1.18, "of_which_the_change_from_the_perfect_film_eV": 1.46, "shift_with_the_hole_eV": {"r²SCAN": 1.61, "LAK": 1.7, "HSE06": 1.55}}, {"line": "In 3d of atom 10", "is": "a metal with a share of the trapped electrons", "neighbours": "O at 2.13, 2.18, 2.31, 2.39 and 2.46 Å; nearest metal Zn at 2.77 Å", "from_the_defect_Å": 3.63, "in_the_perfect_film": "O at 2.07, 2.08, 2.11, 2.22, 2.32 and 2.39 Å; nearest metal Ga at 2.98 Å", "moved_from_there_Å": 0.24, "s_electrons_gained_in_r²SCAN": 0.11, "initial-state_shift_in_r²SCAN_eV": -0.08, "of_which_the_change_from_the_perfect_film_eV": 0.2, "shift_with_the_hole_eV": {"r²SCAN": -1.03, "LAK": -1.02, "HSE06": -1.24}}, {"line": "Zn 2p of atom 65", "is": "a metal with a share of the trapped electrons", "neighbours": "O at 2.03, 2.04 and 2.04 Å; nearest metal In at 2.77 Å", "from_the_defect_Å": 2.45, "in_the_perfect_film": "O at 1.90, 1.96, 1.97 and 2.07 Å; nearest metal Ga at 2.97 Å", "moved_from_there_Å": 0.35, "s_electrons_gained_in_r²SCAN": 0.06, "initial-state_shift_in_r²SCAN_eV": 0.63, "of_which_the_change_from_the_perfect_film_eV": 0.78, "shift_with_the_hole_eV": {"r²SCAN": -0.31, "LAK": -0.38, "HSE06": -0.47}}], "other_atoms_within_4_Å": {"columns": "the atom (and its neighbours), its distance from the defect in Å, its initial-state shift in r²SCAN, and the change in that from the perfect film, in eV", "rows": ["O 136 (InGaZn) 1.99 -0.28 -0.05", "Zn 63 (4 O) 2.39 0.09 0.14", "Zn 56 (4 O) 2.52 0.50 0.48", "O 157 (In2Zn2) 2.60 0.18 0.00", "Zn 64 (4 O) 2.81 -0.09 0.03", "In 17 (6 O) 2.94 -0.10 -0.12", "O 114 (InGa2, was InGaZn) 3.06 -0.37 -0.28", "O 139 (GaZn3) 3.06 0.17 0.04", "O 76 (InGaZn) 3.08 -0.08 -0.16", "O 94 (In2Zn2) 3.11 0.05 -0.03", "Ga 23 (4 O) 3.24 -0.28 -0.28", "Zn 54 (4 O) 3.48 -0.07 0.09", "In 15 (6 O) 3.59 -0.15 -0.02", "O 123 (In2Zn2) 3.61 0.05 0.14", "O 113 (GaZn3) 3.74 0.56 0.01", "O 110 (In2GaZn) 3.75 0.07 0.01", "O 92 (In2Zn, was In2Zn2) 3.93 -0.37 -0.19", "Ga 34 (4 O) 3.99 -0.11 0.05", "O 149 (InZn3) 3.99 0.29 0.37"]}, "initial-state_shifts_in_r²SCAN_of_the_cell's_89_O_other_than_a_hydroxyl's": {"mean_change_from_the_perfect_film_of_the_11_within_4_Å_eV": -0.01, "greatest_eV": {"here": 0.8, "at_the_same_sites_in_the_perfect_film": 0.88}, "number_over_+0.8_eV": {"here": 1, "at_the_same_sites_in_the_perfect_film": 2}}, "rough_addition_to_the_shifts_beside_the_defect_if_it_were_alone,_with_no_background_or_free_carriers,_as_a_point_charge_in_the_film's_calculated_static_permittivity_eV": -0.23, "mean_seconds_for_one_hole_on_16_vCPUs,_with_the_last_two_starting_from_r²SCAN's_orbitals": {"the start in PBEsol": 281, "r²SCAN": 485, "LAK": 612, "HSE06": 2820}, "run_times": ["r²SCAN ground state, with core levels and field gradients, in VASP, 2 runs (162 to 163 atoms): 706 to 710 s each on 16 vCPUs (AMD EPYC).", "single points with a core hole in r²SCAN, then LAK, then HSE06, in VASP, 3 runs (163 atoms): 3,459 to 4,772 s each on 16 vCPUs (AMD EPYC, Intel Xeon).", "LAK ground state, with core levels and field gradients, in VASP (163 atoms): 886 s on 16 vCPUs (AMD EPYC).", "HSE06 ground state, with core levels and field gradients, in VASP (163 atoms): 2,997 s on 16 vCPUs (AMD EPYC)."]}